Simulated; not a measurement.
{"material": "β-AlGaO₃/β-Al₀.₇₅In₀.₂₅GaO₃ on β-AlGaO₃(001)", "family": "junctions of β-Ga₂O₃'s alloys", "design": {"substrate": "beta-AlGaO3", "face": "001", "first": "beta-AlGaO3", "second": "beta-Al0.75In0.25GaO3"}, "junction": "β-AlGaO₃/β-Al₀.₇₅In₀.₂₅GaO₃ on β-AlGaO₃(001)", "structure": "β-gallia", "substrate": "β-AlGaO₃", "face": "(001)", "method": {"program": "dft", "version": "0.2.0 for most permittivities and relaxations of superlattices", "settings": "PAW at 520 eV. Each layer is relaxed in r²SCAN as a strained bulk crystal. Its band edges are those of a dielectric-dependent hybrid, which is PBE0 with its share of exact exchange set once to the inverse of the layer's electronic permittivity in r²SCAN. r²SCAN adds the shifts from a finer k-mesh and from spin–orbit coupling. The potentials at the atoms of an r²SCAN superlattice line up the two layers, whose middles are held while the interfaces relax, and the barriers are the mean of its two interfaces'."}, "check_against_measurements": {"summary": "The barrier for electrons was compared with 10 measured junctions of β-(Al,Ga)₂O₃ on β-Ga₂O₃ (Bhuiyan et al., 2020, 2021 and 2023; Wakabayashi et al., 2018), each a valence offset from photoemission plus measured gaps, with up to 52% Al, which was rounded to eighths. Its mean error was 0.07 eV in a value and 0.12 eV in a change between two junctions, but nine of the ten come from one laboratory and are uncertain by 0.15 to 0.2 eV, and four are on (100), which isn't offered here since its calculated value depends by up to 0.2 eV on where the alloy's cell is cut. The barrier for holes, on which the type of alignment rests, failed its check, and the face's effect, alloys with In or more Al, other substrates and the gaps are unchecked.", "properties": {"barrier for electrons": {"bar": "met", "least_change_taken_as_resolved": "0.2 eV"}}, "failed": {"barrier for holes": "an error in a change of 0.133 eV, against a bar of 0.06 and 0.125 for predicting no change"}}, "warnings": "An alloy is one small ordered cell, the interfaces are undoped, and the atoms don't vibrate. Whether a layer could be grown, or would relax its strain, separate or take another structure, is untested.", "definitions": "The barrier for electrons is the second layer's conduction edge less the first's, and that for holes is the first's valence edge less the second's. Of the four methods, the last is the result, and the only one that the check against measurements speaks of. The substrate only sets the lattice in the plane. Strain is positive under tension, against a lattice that in an alloy is interpolated linearly between calculated ones.", "barriers_from_the_first_layer_into_the_second_eV": {"r²SCAN": {"electrons": -0.508, "holes": -0.013}, "HSE06": {"electrons": -0.519, "holes": -0.043}, "dielectric-dependent hybrid": {"electrons": -0.577, "holes": -0.141}, "that hybrid with spin–orbit coupling": {"electrons": -0.576, "holes": -0.141}}, "calculated_alignment": "straddling (type I)", "layers": [{"material": "β-AlGaO₃", "is_an_ordered_model_of_an_alloy": true, "strains_along_the_cell_vectors_in_the_plane_percent": [0.0, 0.0], "principal_strains_in_the_plane_percent": [0.0, 0.0], "strain_along_the_growth_percent": -0.18, "mean_bonds_A": {"Al–O": 1.931, "Ga–O in tetrahedra": 1.842}, "electronic_permittivity_r2scan": 3.34, "share_of_exact_exchange": 0.299, "orbitals_of_the_edges_r2scan": {"valence": {"O 2p": 0.982, "Ga 4p": 0.007}, "conduction": {"O 2s": 0.309, "O 2p": 0.058, "Al 3s": 0.198, "Ga 4s": 0.426, "Ga 4p": 0.008}}, "gap_eV": {"r²SCAN": 3.946, "HSE06": 5.096, "dielectric-dependent hybrid": 6.348, "that hybrid with spin–orbit coupling": 6.349}, "structure_before_relaxing_A": {"symbols": ["O", "O", "O", "O", "O", "O", "O", "O", "O", "O", "O", "O", "Al", "Al", "Al", "Al", "Ga", "Ga", "Ga", "Ga"], "cell": [[12.031, 0.0, 0.0], [0.0, 2.974, 0.0], [-1.37547, 0.0, 5.545978]], "positions": [[1.833813, 0.0, 0.610058], [7.849313, 1.487, 0.610058], [5.61388, 0.0, 1.425316], [11.62938, 1.487, 1.425316], [9.348556, 0.0, 2.423593], [3.333056, 1.487, 2.423593], [1.306973, 0.0, 3.122386], [7.322473, 1.487, 3.122386], [5.04165, 0.0, 4.120662], [-0.97385, 1.487, 4.120662], [8.821716, 0.0, 4.935921], [2.806216, 1.487, 4.935921], [7.508562, 0.0, 1.741437], [1.493062, 1.487, 1.741437], [3.146967, 0.0, 3.804541], [9.162467, 1.487, 3.804541], [10.666239, 0.0, 1.136926], [4.650739, 1.487, 1.136926], [-0.010709, 0.0, 4.409053], [6.004791, 1.487, 4.409053]]}, "structure_after_relaxing_A": {"symbols": ["O", "O", "O", "O", "O", "O", "O", "O", "O", "O", "O", "O", "Al", "Al", "Al", "Al", "Ga", "Ga", "Ga", "Ga"], "cell": [[12.031, 0.0, 0.0], [0.0, 2.974, 0.0], [-1.41516, 0.0, 5.535791]], "positions": [[1.809234, -0.0, 0.648002], [7.824734, 1.487, 0.648002], [5.663588, -0.0, 1.438131], [11.679088, 1.487, 1.438131], [9.301031, -0.0, 2.425845], [3.285531, 1.487, 2.425845], [1.314809, -0.0, 3.109946], [7.330309, 1.487, 3.109946], [4.952252, -0.0, 4.09766], [-1.063248, 1.487, 4.09766], [8.806607, -0.0, 4.887789], [2.791107, 1.487, 4.887789], [7.492344, -0.0, 1.759351], [1.476844, 1.487, 1.759351], [3.123496, -0.0, 3.77644], [9.138996, 1.487, 3.77644], [10.650722, -0.0, 1.130637], [4.635222, 1.487, 1.130637], [-0.034882, -0.0, 4.405154], [5.980618, 1.487, 4.405154]]}}, {"material": "β-Al₀.₇₅In₀.₂₅GaO₃", "is_an_ordered_model_of_an_alloy": true, "strains_along_the_cell_vectors_in_the_plane_percent": [-1.93, -2.07], "principal_strains_in_the_plane_percent": [-2.07, -1.93], "strain_along_the_growth_percent": 1.48, "mean_bonds_A": {"In–O": 2.122, "Al–O": 1.932, "Ga–O in tetrahedra": 1.839}, "electronic_permittivity_r2scan": 3.49, "share_of_exact_exchange": 0.286, "orbitals_of_the_edges_r2scan": {"valence": {"O 2p": 0.977, "Ga 4p": 0.006}, "conduction": {"O 2s": 0.294, "O 2p": 0.077, "In 5s": 0.157, "Al 3s": 0.114, "Ga 4s": 0.335, "Ga 4p": 0.014}}, "gap_eV": {"r²SCAN": 3.425, "HSE06": 4.533, "dielectric-dependent hybrid": 5.631, "that hybrid with spin–orbit coupling": 5.632}, "structure_before_relaxing_A": {"symbols": ["O", "O", "O", "O", "O", "O", "O", "O", "O", "O", "O", "O", "In", "Al", "Al", "Al", "Ga", "Ga", "Ga", "Ga"], "cell": [[12.031, 0.0, 0.0], [0.0, 2.974, 0.0], [-1.359504, 0.0, 5.700863]], "positions": [[1.83557, 0.0, 0.627095], [7.85107, 1.487, 0.627095], [5.617983, 0.0, 1.465122], [11.633483, 1.487, 1.465122], [9.355534, 0.0, 2.491277], [3.340034, 1.487, 2.491277], [1.315962, 0.0, 3.209586], [7.331462, 1.487, 3.209586], [5.053512, 0.0, 4.235741], [-0.961988, 1.487, 4.235741], [8.835926, 0.0, 5.073768], [2.820426, 1.487, 5.073768], [7.513576, 0.0, 1.790071], [1.498076, 1.487, 1.790071], [3.15792, 0.0, 3.910792], [9.17342, 1.487, 3.910792], [10.669512, 0.0, 1.168677], [4.654012, 1.487, 1.168677], [0.001984, 0.0, 4.532186], [6.017484, 1.487, 4.532186]]}, "structure_after_relaxing_A": {"symbols": ["O", "O", "O", "O", "O", "O", "O", "O", "O", "O", "O", "O", "In", "Al", "Al", "Al", "Ga", "Ga", "Ga", "Ga"], "cell": [[12.031, 0.0, 0.0], [0.0, 2.974, 0.0], [-1.361629, 0.0, 5.715152]], "positions": [[1.890158, 0.0, 0.705348], [7.968413, 1.487, 0.481638], [5.421894, 0.0, 1.341261], [11.725188, 1.487, 1.48775], [9.497589, 0.0, 2.636041], [3.258702, 1.487, 2.507939], [1.31192, 0.0, 3.182], [7.407699, 1.487, 3.385992], [4.937735, 0.0, 4.170789], [-0.917397, 1.487, 4.317664], [8.980241, 0.0, 5.110592], [2.737009, 1.487, 4.94373], [7.462988, 0.0, 1.832986], [1.471532, 1.487, 1.850965], [3.108974, 0.0, 3.825276], [9.288768, 1.487, 4.003143], [10.700363, 0.0, 1.198103], [4.402588, 1.487, 1.033747], [0.090884, 0.0, 4.618007], [5.948461, 1.487, 4.518551]]}}], "superlattice": {"thicknesses_A": {"β-Al₀.₇₅In₀.₂₅GaO₃": 14.3, "β-AlGaO₃": 13.8}, "atoms_held": [1, 4, 7, 10, 13, 16, 19, 21, 23, 25, 26, 28, 31, 34, 37, 39, 41, 44, 46, 48, 51, 53, 54, 56, 58, 60, 63, 66, 69, 72, 75, 78, 80, 82, 85, 88, 91, 93, 95, 98], "structure_before_relaxing_A": {"symbols": ["O", "O", "O", "O", "O", "O", "O", "O", "O", "O", "O", "O", "O", "O", "O", "O", "O", "O", "O", "O", "O", "O", "O", "O", "O", "O", "O", "O", "O", "O", "In", "In", "In", "Al", "Al", "Al", "Al", "Al", "Al", "Al", "Ga", "Ga", "Ga", "Ga", "Ga", "Ga", "Ga", "Ga", "Ga", "Ga", "O", "O", "O", "O", "O", "O", "O", "O", "O", "O", "O", "O", "O", "O", "O", "O", "O", "O", "O", "O", "O", "O", "O", "O", "O", "O", "O", "O", "O", "O", "Al", "Al", "Al", "Al", "Al", "Al", "Al", "Al", "Al", "Al", "Ga", "Ga", "Ga", "Ga", "Ga", "Ga", "Ga", "Ga", "Ga", "Ga"], "cell": [[12.031, 0.0, 0.0], [0.0, 2.974, 0.0], [5.089028, 0.0, 28.127358]], "positions": [[1.890158, 0.0, 0.705348], [12.559529, 0.0, 6.4205], [11.1979, 0.0, 12.135652], [7.968413, 1.487, 0.481638], [6.606784, 1.487, 6.19679], [5.245155, 1.487, 11.911942], [5.421894, 0.0, 1.341261], [4.060265, 0.0, 7.056413], [2.698636, 0.0, 12.771565], [11.725188, 1.487, 1.48775], [10.363559, 1.487, 7.202902], [9.00193, 1.487, 12.918054], [9.497589, 0.0, 2.636041], [8.13596, 0.0, 8.351193], [6.774331, 0.0, 14.066345], [3.258702, 1.487, 2.507939], [1.897073, 1.487, 8.223091], [12.566444, 1.487, 13.938243], [1.31192, 0.0, 3.182], [11.981291, 0.0, 8.897152], [7.407699, 1.487, 3.385992], [6.04607, 1.487, 9.101144], [4.937735, 0.0, 4.170789], [3.576106, 0.0, 9.885941], [11.113603, 1.487, 4.317664], [9.751974, 1.487, 10.032816], [8.980241, 0.0, 5.110592], [7.618612, 0.0, 10.825744], [2.737009, 1.487, 4.94373], [13.40638, 1.487, 10.658882], [7.462988, 0.0, 1.832986], [6.101359, 0.0, 7.548138], [4.73973, 0.0, 13.26329], [1.471532, 1.487, 1.850965], [12.140903, 1.487, 7.566117], [10.779274, 1.487, 13.281269], [3.108974, 0.0, 3.825276], [1.747345, 0.0, 9.540428], [9.288768, 1.487, 4.003143], [7.927139, 1.487, 9.718295], [10.700363, 0.0, 1.198103], [9.338734, 0.0, 6.913255], [7.977105, 0.0, 12.628407], [4.402588, 1.487, 1.033747], [3.040959, 1.487, 6.748899], [13.71033, 1.487, 12.464051], [12.121884, 0.0, 4.618007], [10.760255, 0.0, 10.333159], [5.948461, 1.487, 4.518551], [4.586832, 1.487, 10.233703], [9.728581, 0.0, 17.703777], [8.313421, 0.0, 23.239568], [3.713081, 1.487, 17.703777], [14.328921, 1.487, 23.239568], [13.582935, 0.0, 18.493906], [12.167775, 0.0, 24.029697], [7.567435, 1.487, 18.493906], [6.152275, 1.487, 24.029697], [5.189378, 0.0, 19.48162], [15.805218, 0.0, 25.017411], [11.204878, 1.487, 19.48162], [9.789718, 1.487, 25.017411], [10.649316, 0.0, 14.62993], [9.234156, 0.0, 20.165721], [7.818996, 0.0, 25.701512], [4.633816, 1.487, 14.62993], [15.249656, 1.487, 20.165721], [13.834496, 1.487, 25.701512], [14.286759, 0.0, 15.617644], [12.871599, 0.0, 21.153435], [11.456439, 0.0, 26.689226], [8.271259, 1.487, 15.617644], [6.856099, 1.487, 21.153435], [5.440939, 1.487, 26.689226], [6.110114, 0.0, 16.407773], [4.694954, 0.0, 21.943564], [15.310794, 0.0, 27.479355], [12.125614, 1.487, 16.407773], [10.710454, 1.487, 21.943564], [9.295294, 1.487, 27.479355], [15.411691, 0.0, 18.815126], [13.996531, 0.0, 24.350917], [9.396191, 1.487, 18.815126], [7.981031, 1.487, 24.350917], [12.458003, 0.0, 15.296424], [11.042843, 0.0, 20.832215], [9.627683, 0.0, 26.368006], [6.442503, 1.487, 15.296424], [5.027343, 1.487, 20.832215], [15.643183, 1.487, 26.368006], [6.539069, 0.0, 18.186412], [5.123909, 0.0, 23.722203], [12.554569, 1.487, 18.186412], [11.139409, 1.487, 23.722203], [9.299625, 0.0, 15.925138], [7.884465, 0.0, 21.460929], [6.469305, 0.0, 26.99672], [3.284125, 1.487, 15.925138], [13.899965, 1.487, 21.460929], [12.484805, 1.487, 26.99672]]}, "structure_after_relaxing_A": {"symbols": ["O", "O", "O", "O", "O", "O", "O", "O", "O", "O", "O", "O", "O", "O", "O", "O", "O", "O", "O", "O", "O", "O", "O", "O", "O", "O", "O", "O", "O", "O", "In", "In", "In", "Al", "Al", "Al", "Al", "Al", "Al", "Al", "Ga", "Ga", "Ga", "Ga", "Ga", "Ga", "Ga", "Ga", "Ga", "Ga", "O", "O", "O", "O", "O", "O", "O", "O", "O", "O", "O", "O", "O", "O", "O", "O", "O", "O", "O", "O", "O", "O", "O", "O", "O", "O", "O", "O", "O", "O", "Al", "Al", "Al", "Al", "Al", "Al", "Al", "Al", "Al", "Al", "Ga", "Ga", "Ga", "Ga", "Ga", "Ga", "Ga", "Ga", "Ga", "Ga"], "cell": [[12.031, 0.0, 0.0], [0.0, 2.974, 0.0], [5.089028, 0.0, 28.127358]], "positions": [[1.855574, 0.0, 0.712266], [12.559529, 0.0, 6.4205], [11.207813, 0.0, 12.127171], [8.024324, 1.487, 0.47976], [6.606784, 1.487, 6.19679], [5.233306, 1.487, 11.894419], [5.441433, 0.0, 1.41359], [4.060265, 0.0, 7.056413], [2.664214, -0.0, 12.74131], [11.708246, 1.487, 1.476142], [10.363559, 1.487, 7.202902], [9.007388, 1.487, 12.905177], [9.504403, 0.0, 2.64591], [8.13596, 0.0, 8.351193], [6.734092, -0.0, 13.994767], [3.246318, 1.487, 2.516445], [1.897073, 1.487, 8.223091], [12.559268, 1.487, 13.940187], [1.304894, 0.0, 3.183508], [11.981291, 0.0, 8.897152], [7.410555, 1.487, 3.385909], [6.04607, 1.487, 9.101144], [4.930199, -0.0, 4.187698], [3.576106, 0.0, 9.885941], [11.113779, 1.487, 4.321975], [9.751974, 1.487, 10.032816], [8.980241, 0.0, 5.110592], [7.616474, 0.0, 10.814417], [2.737009, 1.487, 4.94373], [13.394335, 1.487, 10.647824], [7.487901, -0.0, 1.824123], [6.101359, 0.0, 7.548138], [4.689192, -0.0, 13.224076], [1.456179, 1.487, 1.853232], [12.140903, 1.487, 7.566117], [10.787633, 1.487, 13.268694], [3.103736, 0.0, 3.831496], [1.747345, 0.0, 9.540428], [9.288063, 1.487, 4.005799], [7.927139, 1.487, 9.718295], [10.682065, 0.0, 1.19096], [9.338734, 0.0, 6.913255], [7.976655, 0.0, 12.60583], [4.435866, 1.487, 1.091932], [3.040959, 1.487, 6.748899], [13.679368, 1.487, 12.45229], [12.121884, 0.0, 4.618007], [10.762069, 0.0, 10.3242], [5.948461, 1.487, 4.518551], [4.583472, 1.487, 10.218321], [9.74874, 0.0, 17.716029], [8.313421, 0.0, 23.239568], [3.700247, 1.487, 17.715618], [14.328921, 1.487, 23.239568], [13.582935, 0.0, 18.493906], [12.171882, -0.0, 24.046157], [7.567435, 1.487, 18.493906], [6.147309, 1.487, 24.016653], [5.189378, 0.0, 19.48162], [15.82287, -0.0, 25.034216], [11.204878, 1.487, 19.48162], [9.782848, 1.487, 25.004688], [10.62733, 0.0, 14.604612], [9.234156, 0.0, 20.165721], [7.7994, 0.0, 25.682547], [4.642728, 1.487, 14.776859], [15.249656, 1.487, 20.165721], [13.857621, 1.487, 25.689847], [14.268602, -0.0, 15.568086], [12.871599, 0.0, 21.153435], [11.414969, -0.0, 26.694137], [8.319251, 1.487, 15.646038], [6.856099, 1.487, 21.153435], [5.485243, 1.487, 26.716952], [6.16328, 0.0, 16.427168], [4.694954, 0.0, 21.943564], [15.384574, 0.0, 27.515826], [12.123086, 1.487, 16.396822], [10.710454, 1.487, 21.943564], [9.212331, 1.487, 27.429118], [15.411691, 0.0, 18.815126], [14.019487, 0.0, 24.354842], [9.396191, 1.487, 18.815126], [7.964028, 1.487, 24.34688], [12.434404, 0.0, 15.265499], [11.042843, 0.0, 20.832215], [9.593182, 0.0, 26.336922], [6.506779, 1.487, 15.33235], [5.027343, 1.487, 20.832215], [15.678074, 1.487, 26.408544], [6.547119, 0.0, 18.202708], [5.123909, 0.0, 23.722203], [12.546017, 1.487, 18.182922], [11.139409, 1.487, 23.722203], [9.32563, 0.0, 15.939104], [7.884465, 0.0, 21.460929], [6.502526, 0.0, 27.047435], [3.225583, 1.487, 15.965404], [13.899965, 1.487, 21.460929], [12.465741, 1.487, 26.914042]]}}, "run_times": ["r²SCAN relaxation of a strained layer in the DFT code, 2 runs (20 atoms): 29 to 50 s each on 16 vCPUs (Intel Xeon).", "r²SCAN bands and permittivity of a strained layer in the DFT code, 2 runs (20 atoms): 71 to 99 s each on 16 vCPUs (AMD EPYC).", "r²SCAN, HSE06, dielectric-dependent hybrid and spin–orbit levels of a strained layer in the DFT code, 2 runs (20 atoms): 79 to 83 s each on 16 vCPUs (AMD EPYC, Intel Xeon).", "r²SCAN relaxation of the superlattice (100 atoms): 105 s on 16 vCPUs (AMD EPYC)."]}